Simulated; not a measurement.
{"what": "Modifying a surface, as before an etch: added HCl, on AlN(10-10), with one NH₂ on each top Al and one H on each top N", "coverage": "2 HCl molecules in the cell, which is 2.2 per nm², or 1/3 for each (1×1) cell of the unreconstructed face", "series": "The coverage changes, through 1, 2, 4, 6 and 8 in the cell.", "method": "Plane-wave PAW DFT in our DFT code, with a smooth cutoff centred on 570 eV, a Γ-centred 2×2 mesh, a dipole correction, and Gaussian smearing of 0.02 eV, extrapolated to zero. Slabs and gases were relaxed in r²SCAN+rVV10. RPBE, rev-vdW-DF2 and HSE06 are single points on the r²SCAN+rVV10 structures and lattice, and of those only rev-vdW-DF2 has dispersion. The cell keeps the untreated lattice, so a modified layer can be strained. Energies have no zero-point, thermal or spin–orbit terms, and none is a barrier. Each slab's energy had a search for lower electronic states, spin-polarised ones included (a lighter one in HSE06). Each gas is the lowest of a few shapes, in each functional's own lowest spin, which needn't be the measured ground state.", "starting_surface": "Al₄₈H₃₆N₆₀, over 92.6 Å². The slab was cut from the bulk crystal, with 4 bilayers and the same ending on its back. That and the lowest 2 bilayers are held. The best arrangements from annealing with the learned potential PET-MAD-S were at most 0.01 eV lower in DFT.", "search": "Basin hopping with short anneals, on the learned potentials PET-MAD-XS and PET-MAD-S (1.6), which have no spin, tried 4,803 structures, with the added atoms on the surface, in its bonds and beneath it. The lowest structures on like materials, at a neighbouring coverage (after a further search) and with other added elements were also tried here, first on a learned potential. The surface's own atoms could move, but none was added or lost. A structure didn't count if a molecule had come off (but for a hydride that hydrogen bonds hold), if two like added atoms had bonded, if one lay among the held atoms, or if it stood over 6 Å above the starting top. DFT calculated 16 of them and relaxed 13, with PET-MAD-S choosing the optimiser's steps. The lowest in this cell needn't be the real surface's form, nor one that it can reach.", "known_errors": "This surface's values haven't been checked against measurements. On elemental metals, r²SCAN+rVV10 overbound 14 measured adatoms by a mean 12% of their bonds (0.41 eV), and RPBE erred by 5%. Against nine measured enthalpies of reactions among main-group gases, the bare electronic energies were off by a mean 2% (0.16 eV) in r²SCAN+rVV10, 8% in RPBE, 5% in rev-vdW-DF2 and 2% in HSE06. Against four of tungsten's fluorides, which also lack spin–orbit coupling, r²SCAN+rVV10 overbound by a mean 7% (0.9 eV). Removal energies haven't been checked against measurements, and aren't etch rates. They can jump by several eV between coverages, with how well the hole heals. Of about 1,600 whose remaining atoms another calculation also reached, a fifth were over 10% lower with the rest in its lowest known form. RPBE's removal energies can be far below the others'. In one test each on Si, TiN and HfO₂, relaxing the slabs in RPBE at its own volume raised them by 1, 5 and 19% (up to 0.65 eV), which closed under a fifth of that difference. A second search, twice as hard and from another seed, ended over 0.05 eV a cell above or below the first in 3 of 78 plain overlayers, and in 33 of 76 rebuilt layers. Those 33 differed by a median 3% of the mean reaction energy (0.04 eV), and four by over 10%. On the same structures and one k-point, VASP differed from our DFT code by a mean 0.7% in both 173 reaction energies (0.01 eV) and 100 removal energies (0.03 eV).", "lowest_structure_in_r²SCAN+rVV10": "The added atoms lie on the surface, and break none of its back bonds. Still whole: 0 of the 2 HCl. Formed, and still on the surface: 3 NH₃ (3 bonded to an atom of the surface).", "reaction_energies_eV (negative is downhill)": [{"reaction": "HCl(g) → HCl(surface, split or whole)", "mean_from_the_starting_surface": {"r²SCAN+rVV10": -1.69, "RPBE": -1.07, "rev-vdW-DF2": -1.57, "HSE06": -1.42}, "methods_on_its_sign": "they agree", "mean_from_1_to_2_in_the_cell": {"r²SCAN+rVV10": -1.78, "RPBE": -1.05, "rev-vdW-DF2": -1.66, "HSE06": -1.49}}], "taking_off_an_atom": {"about": "The energy to take one atom of the surface into the gas, alone or with ligands from within 5 Å. PET-MAD-S ranked up to 12 unlike atoms that have enough within that reach, mostly with only their own and the nearest others, and DFT relaxed what the easiest of those left behind. That had no further search, so each value is an upper bound on its reaction's energy in this cell. A lone atom was taken from a modified site. Bonds and moves are net changes, since a like atom can drop into the hole. Only these products were tried.", "from_this_surface": [{"leaves_as": "NH₃(g)", "its_unpaired_electrons_in_r²SCAN+rVV10": 0, "energy_eV": {"r²SCAN+rVV10": 0.87, "RPBE": 0.23, "rev-vdW-DF2": 0.8, "HSE06": 0.6}, "methods_on_the_sign": "they agree", "bonds_cut": {"Al–N": 1}, "net_bonds_gained_by_the_rest": {"Al–Cl": 1}, "its_ligands": "It had 3 of its 3 ligands already.", "atoms_tried": 12, "largest_move_of_the_rest_Å": 2.68}]}, "the_modified_layer": {"about": "All in r²SCAN+rVV10, as means over each group. For the surface's own atoms, two numbers are the values before and after the modification. Bonds are judged by distance. A back bond joins two of the starting surface's atoms, other than H and terminal groups, and counts as broken once it's 25% longer or another atom has gone into it. ICOHP (more negative for a stronger covalent bond, and not a bond energy) and the bond order ICOBI come from our DFT code's own, still provisional projection, and compare only between bonds of the same elements. Bader's charges are left out where their basins are in doubt. Löwdin's depend on the projection, and show only trends.", "added_atoms": [{"atoms": "2 Cl, held by hydrogen bonds alone", "Bader_charge_e": -0.77, "Löwdin_charge_e": -0.62}, {"atoms": "2 H, bonded to 1 N", "height_over_those_Å": 0.26, "Bader_charge_e": 0.46, "Löwdin_charge_e": 0.32, "H–N": {"length_Å": 1.038, "ICOHP_eV": -8.64, "ICOBI": 0.78}}], "lowest_and_highest_added_atom_over_the_starting_top_Å": [-0.6, 0.44], "mean_distance_to_the_nearest_like_added_atom_Å": {"H": 4.76, "Cl": 5.73}, "the_surface's_atoms": [{"atoms": "2 N, bonded to 1 H of the added atoms", "rise_Å": 0.06, "Bader_charge_e": [-1.55, -1.45], "change_of_Löwdin_charge_e": 0.21}], "broken_back_bonds_in_the_cell": 0, "held_by_hydrogen_bonds_alone": {"Cl⁻": 2}}, "levels_eV": {"about": "The edges are the highest filled and lowest empty levels on the mesh, from the vacuum over the top face. The whole slab's are often states of its untreated back, so the upper half's take only levels with a third or more of their weight above about the starting slab's middle, and can jump by 1 eV or more as a level crosses that share. They are a thin slab's, which may be surface states, and aren't the bulk's ionisation energy or electron affinity.", "edges": {"r²SCAN+rVV10": {"before": {"whole_slab": [-5.29, -1.14], "upper_half": [-5.29, -1.14]}, "after": {"whole_slab": [-6.53, -2.33], "upper_half": [-6.53, -2.01]}}, "HSE06": {"before": {"whole_slab": [-5.93, -1.02], "upper_half": [-5.93, -1.02]}, "after": {"whole_slab": [-7.14, -2.24], "upper_half": [-7.14, -1.88]}}}, "rise_of_the_vacuum_level_over_the_held_atoms'_potential": {"r²SCAN+rVV10": 1.23, "RPBE": 1.22, "rev-vdW-DF2": 1.21, "HSE06": 1.26}}, "other_structures": {"others_that_r²SCAN+rVV10_relaxed_to_within_0.01_to_0.2_eV_a_cell": 4, "some_with_other_sites_or_bonds (which needn't be the next lowest)": [{"r²SCAN+rVV10_energy_above_this_one_eV_a_cell": 0.99, "added_atoms": "2 H bonded to 1 N; 1 Cl bonded to 1 Al; 1 Cl held by hydrogen bonds alone. Broken bonds of the surface's own: 2."}]}, "structure": {"about": "Relaxed in r²SCAN+rVV10, in Cartesian Å, and without its 96 deepest atoms.", "cell": [[10.556, 0.0, 0.0], [-4.685, 8.773, 0.0], [0.0, 0.0, 34.0]], "added": ["Cl -2.07 4.11 16.47", "Cl 2.90 1.25 16.44", "H -1.97 6.08 15.74", "H -0.39 1.61 15.43"], "others": ["H 5.32 0.03 16.08", "H 5.56 6.34 15.96", "H 8.23 1.69 15.95", "H -2.32 7.69 15.93", "H -0.21 3.13 15.91", "H 2.53 4.72 15.90", "H 6.44 4.99 15.80", "H 3.20 3.23 15.78", "H 1.16 2.15 15.76", "H 7.75 0.19 15.60", "H 4.15 4.62 15.55", "H 1.43 7.45 15.51", "H -0.81 7.31 15.47", "N 3.20 4.18 15.37", "N 5.72 5.54 15.35", "N -1.82 7.02 15.34", "N 0.26 2.42 15.32", "N 0.76 8.17 15.29", "N 8.35 0.94 15.27", "H 4.21 1.81 14.45", "H 7.09 3.39 14.43", "H -0.88 4.78 14.41", "H 1.60 0.48 14.41", "H 4.61 7.87 14.35", "Al 0.64 8.69 13.55", "Al 5.67 5.85 13.54", "Al 8.02 1.43 13.52", "Al 2.90 4.49 13.47", "Al -2.14 7.30 13.47", "N 4.42 1.62 13.46", "Al 0.20 2.92 13.46", "N 7.14 3.12 13.45", "N 1.65 0.20 13.43", "N -0.68 4.58 13.42", "N 4.78 7.52 13.40", "N 2.04 6.07 13.39", "N 1.86 3.12 12.64", "N 4.59 4.59 12.63", "N 7.31 6.06 12.62", "Al 5.47 2.93 12.62", "Al 0.44 5.88 12.61", "N -0.51 7.52 12.60", "N 6.93 0.21 12.59", "N -0.90 1.68 12.59", "Al 2.76 1.47 12.59", "Al 3.08 7.30 12.59", "Al 8.20 4.40 12.58", "Al 10.53 0.03 12.57"]}, "run_times": ["r²SCAN+rVV10 relaxation of the starting surface in our DFT code, with other functionals' single points (144 atoms): 499 s on 16 vCPUs (AMD EPYC).", "r²SCAN+rVV10 relaxations of a gas in our DFT code, with other functionals' single points, 2 runs (2 to 4 atoms): 56 to 291 s each on 8 vCPUs (AMD EPYC).", "relaxations with the treatment undone, on the learned potential PET-MAD-S (1.6): 67 s on 16 vCPUs (AMD EPYC).", "HSE06 single points in our DFT code, from r²SCAN+rVV10's states, 2 runs (144 atoms): 369 to 1,185 s each on 32 vCPUs (AMD EPYC 9755, Intel Xeon).", "basin hopping on the learned potentials PET-MAD-XS and PET-MAD-S (1.6), 4 runs (148 atoms): 1,415 to 2,617 s each on 16 vCPUs (AMD EPYC, Intel Xeon).", "r²SCAN+rVV10 relaxations of a coverage's candidates in our DFT code, with other functionals' single points (148 atoms): 1,674 s on 16 vCPUs (AMD EPYC).", "relaxations with a learned potential, and not DFT, 3 runs (148 atoms): 1 to 2 s each on one shared H100.", "r²SCAN+rVV10 relaxations of the surfaces that products leave behind, in our DFT code, with other functionals' single points (144 atoms): 518 s on 16 vCPUs (AMD EPYC)."]}